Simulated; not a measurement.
{"formula": "TiTaRh2", "space_group": "P4/mmm", "property": "plasma frequency and Fermi velocity", "method": {"name": "r²SCAN", "program": "The DFT code and BoltzTraP2 26.3.1", "known_error": "In our tests on 28 metals, its plasma frequencies missed the measured ones by 13% in the median and were mostly too high, most of all in the magnets Fe and FeSn, at 1.7 and 2.6 times the measured."}, "notes": ["BoltzTraP2 interpolated the bands from 693 irreducible k-points. The sums over the Fermi surface are at 300 K, without spin–orbit coupling, averaged over magnetic domains. The plasma frequency is Drude's, unscreened. All electrons are taken to have one mean free path λ, which isn't calculated. Correlations that make electrons heavier are left out.", "These are the figures of the magnetic order that is given, and can change much with that order."], "caution": "The crystal's structure or ground state is in some doubt; see the notes after the results.", "structure": {"cell": {"a": 4.086, "c": 3.647}, "sites": [["Ti", "1a", 0, 0, 0], ["Ta", "1c", 0.5, 0.5, 0], ["Rh", "2e", 0, 0.5, 0.5]], "relaxed_in": "r²SCAN", "starting_structure": "a calculated one from the Alexandria database"}, "values": {"plasma_frequency_eV": 5.48, "rms_fermi_velocity_1e5_m_per_s": 4.67, "resistivity_times_mean_free_path_1e-16_ohm_m2": 8.49, "lowest_plasma_frequency_eV": 4.93, "highest_plasma_frequency_eV": 6.44, "resistivity_times_mean_free_path_along_best_axis_1e-16_ohm_m2": 6.34, "resistivity_times_mean_free_path_along_worst_axis_1e-16_ohm_m2": 10.2}, "ground_state": {"method": "r²SCAN", "program": "dft", "energy_above_hull_meV_per_atom": 78, "magnetic_order": "antiferromagnetic"}, "notes_on_the_results": {"notes": ["The plasma frequency is 4.93 eV in the ab plane and 6.44 along c, with a root mean square of 5.48. On their own k-mesh, these sums have 0.80 states per eV and atom at the Fermi level.", "The resistivity times λ is 10.2 × 10⁻¹⁶ Ω m² in the ab plane and 6.34 along c, with a harmonic mean of 8.49.", "The remaining notes are on the crystal's structure and ground state.", "Another structure of this formula, one from Alexandria in space group P4/mmm too but with its atoms arranged differently, lies 64 meV per atom below the crystal.", "DFT often gives a metal weak moments that the real one lacks, so this one's may not be real."]}, "run_times": {"this_property": ["r²SCAN single point with band energies, 6 runs (8 atoms, 1,728 k-points, spin-polarised): from 25 s (bands at 115 k-points) to 64 s (bands at 294 k-points) on 16 vCPUs (Intel Xeon), summing to 4.3 min.", "BoltzTraP2, band interpolation and Boltzmann transport, 3 runs (8 atoms, 20 bands): from 7 s (115 irreducible k-points) to 12 s (693 irreducible k-points) on 4 vCPUs (AMD EPYC), summing to 27 s.", "Together these used 71 vCPU-minutes."]}}